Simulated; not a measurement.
{"formula": "La2MgAg4Zn3", "space_group": "P-4m2", "property": "orbital make-up of the electronic states", "method": {"name": "r²SCAN, with Löwdin's projections of the states", "program": "our DFT code", "known_error": "In our tests on 61 crystals, our DFT code and VASP agreed within 0.05 eV on a centre and 1 point on a share nine times in ten, but another choice of orbitals often changes a share by 10 to 60% of itself, and typically moves a centre by 0.1 eV, or by 0.3 for an early metal's d and 0.7 for a metal's p."}, "notes": ["Our DFT code projects the states on free atoms' orbitals, made orthogonal by Löwdin's method, and our own script averages over energy, so counts and shares are approximate.", "A shell's centre is the mean energy of the middle 80% of its filled states, over all its element's atoms, and its marks are the means around their 10% and 90% points. Its count includes its share of the bonds, so a formally empty shell has one too.", "In our tests against measurement (in arXiv:1505.05245 and arXiv:2007.11150), r²SCAN put the d states of Zn and Cd 1.6 to 3.2 eV too high.", "Energies are from the Fermi level, and states are counted down to −12 eV, or −17 for La 5d and Zn 3d. A shell may have gaps between its marks, so its centre is a mean and needn't be a level. Weight in a distant band can pull a mark far out, and the centre too.", "Densities of states are of both spins, and are converged to about 5%, except beside narrow peaks and in dips. Those at the Fermi level are averaged over about 0.1 eV, so beside a steep edge they take in its tail.", "The d shell of La is wide enough to take in part of the neighbours' states, so its weight in the filled states and at the Fermi level can be too high.", "The f shell of La is empty in the free atom, so its count is mixed in from other states, and its weight in the filled states and at the Fermi level depends much on the projection."], "caution": "Some of these results are doubtful; see the notes after them.", "structure": {"cell": {"a": 4.292, "c": 11.715}, "sites": [["La", "2g", 0, 0.5, 0.261], ["Mg", "1a", 0, 0, 0], ["Ag", "1c", 0.5, 0.5, 0.5], ["Ag", "1d", 0, 0, 0.5], ["Ag", "2g", 0, 0.5, 0.8556], ["Zn", "1b", 0.5, 0.5, 0], ["Zn", "2g", 0, 0.5, 0.6317]], "relaxed_in": "r²SCAN", "starting_structure": "a calculated one from the Alexandria database"}, "values": {"filled_shells": {"La 5d": {"electrons_per_atom": 2.5, "centre_eV": -1.93, "lower_mark_eV": -5.7, "upper_mark_eV": -0.2}, "La 4f": {"electrons_per_atom": 0.2, "centre_eV": -1.49, "lower_mark_eV": -5.4, "upper_mark_eV": -0.1}, "Ag 4d": {"electrons_per_atom": 9.8, "centre_eV": -5.18, "lower_mark_eV": -6.1, "upper_mark_eV": -4.4}, "Zn 3d": {"electrons_per_atom": 10.0, "centre_eV": -7.42, "lower_mark_eV": -7.6, "upper_mark_eV": -6.9}}, "states_at_the_fermi_level_per_eV_per_atom": 0.69, "mean_states_per_eV_per_atom_in_ranges_from_the_fermi_level": {"−1.5 to 0 eV": 0.46, "−0.3 to 0 eV": 0.61, "0 to 0.3 eV": 0.71, "0 to 1.5 eV": 0.62}, "shares_at_the_fermi_level_percent": {"La 5d": 43, "La 4f": 4, "Ag 4d": 3, "the rest": 49}, "states_at_the_fermi_level_per_eV_per_atom_of_its_element": {"La 5d": 1.49, "La 4f": 0.15, "Ag 4d": 0.049, "Zn 3d": 0.009}}, "ground_state": {"method": "r²SCAN", "program": "our DFT code", "energy_above_hull_meV_per_atom": 60, "magnetic_order": "none"}, "notes_on_the_results": {"notes": ["Within 1.5 eV of the Fermi level the density of states, per eV and atom and averaged over about 0.1 eV, is highest (0.81) at +0.35 eV. It stays above half of that from −1.13 to +1.08 eV. Within 1.5 eV of the Fermi level it is lowest (0.22) at the lower end of that range.", "The rest of the states lies in shells that aren't named, such as most elements' outer s, or in no orbital, as between the atoms. At the Fermi level it is so large that the named shells are a poor description. Most metals' empty p shells aren't projected on, so their neighbours' counts and shares take in part of that weight."]}, "run_times": {"this_property": ["Our DFT code, r²SCAN single point with density of states (10 atoms, 192 k-points, 1,350-point k-mesh for the density of states): 31 s on 16 vCPUs (AMD EPYC)."]}}